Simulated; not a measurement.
{"formula": "Mg2Ga2SeS4", "space_group": "P-3m1", "property": "spin–orbit splittings at the band edges", "method": {"name": "r²SCAN with spin–orbit coupling", "program": "dft", "known_error": "In our tests on 11 semiconductors with no atom heavier than tellurium, r²SCAN's split-off energies were typically 5% under the measured ones (in Carrier and Wei, arXiv:cond-mat/0403409), while its gaps are usually too narrow, and its spin splittings have had only one test against measurement (Sakano et al., arXiv:1205.3005)."}, "notes": ["The bands, and so the gap, were made self-consistent with spin–orbit coupling, with no atom moved.", "The crystal has an inversion, which with time reversal keeps every level twofold, so no band's spins are split."], "caution": "The crystal's structure or ground state is in some doubt; see the notes after the results.", "values": {"r²SCAN_gap_without_the_coupling_eV": 0.91, "r²SCAN_gap_with_the_coupling_eV": 0.78, "valence_top_at": "Γ", "conduction_bottom_at": "Γ", "valence_spin_splitting_meV": 0, "valence_spin_splitting_coefficient_α_eV_Å": 0, "conduction_spin_splitting_meV": 0, "conduction_spin_splitting_coefficient_α_eV_Å": 0}, "structure": {"cell": {"a": 3.734, "c": 15.343}, "sites": [["Mg", "2d", "1/3", "2/3", 0.1056], ["Ga", "2d", "1/3", "2/3", 0.6661], ["Se", "1a", 0, 0, 0], ["S", "2d", "1/3", "2/3", 0.3971], ["S", "2d", "1/3", "2/3", 0.8084]], "relaxed_in": "r²SCAN+rVV10", "starting_structure": "a calculated one, made by putting other elements into a structure from the Materials Project or the Crystallography Open Database and relaxing it with the learned potential PET-OMat"}, "ground_state": {"method": "r²SCAN+rVV10", "program": "dft", "energy_above_hull_meV_per_atom": 42, "magnetic_order": "none"}, "notes_on_the_results": {"notes": ["Without the coupling, neither edge is a threefold level that lies clear of the other bands, so no split-off energy is given.", "The remaining notes are on the crystal's structure and ground state.", "At its size, the gap in r²SCAN+rVV10 is typically 20 to 40% too narrow, by our tests, and can be under half the real one."]}, "run_times": {"this_property": ["r²SCAN single point (9 atoms, 72 k-points): 4 s on 4 vCPUs (Intel Xeon 6975P-C).", "r²SCAN single point (9 atoms, 300 k-points): 3 s on 16 vCPUs (AMD EPYC).", "r²SCAN single point with band energies, 2 runs (9 atoms, 144 k-points): 10 s (bands at 4 k-points) and 38 s (bands at 95 k-points) on 4 vCPUs.", "r²SCAN+SOC single point with band energies (9 atoms, 98 k-points, with a search for the band edges over many further k-points): 9 s on 16 vCPUs (AMD EPYC).", "Together these used 6.7 vCPU-minutes."]}}